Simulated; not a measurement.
{"formula": "La3OsO8", "space_group": "P-1", "property": "relaxed structure and formation energy", "method": {"name": "r²SCAN", "program": "dft", "known_error": "On oxides and halides in our tests, it missed measured formation enthalpies by 0.07 eV per atom and volumes by 1% on average. Its competing phases and elements may have used any of our builds. Put on one zero, their energies agreed within 0.13 meV per atom in nine of ten, but about one magnetic run in fifty ended in another state."}, "notes": ["The values with spin–orbit coupling rest on a further run, with no atom moved and the spins started along c. All the others leave it out.", "The hull is built from a list of measured and predicted phases of these elements, in the same method. Most of those were relaxed by a learned potential and then loosely by DFT, which in a few left the potential's cell as it was.", "In our tests the cohesive energies of 22 transition metals missed by 0.4 eV per atom on average, and a compound carries its elements' errors in proportion.", "A label such as La1 counts that element's sites, in the structure's order.", "The formation energy is relative to double hcp La, hcp Os and O₂ molecules.", "The magnetic orders were compared without spin–orbit coupling, which is strong on Os, and can change which is lowest.", "r²SCAN can choose the wrong magnetic order, or give one to a crystal that really has none."], "caution": "Some of these results are doubtful; see the notes after them.", "structure": {"cell": {"a": 6.232, "b": 7.548, "c": 7.618, "alpha": 110.39, "beta": 90.19, "gamma": 93.17}, "sites": [["La", "2i", 0.2017, 0.106, 0.3384], ["La", "2i", 0.2725, 0.609, 0.3975], ["La", "2i", 0.2725, 0.6542, 0.8933], ["Os", "2i", 0.2594, 0.1784, 0.8203], ["O", "2i", 0.0076, 0.6473, 0.6713], ["O", "2i", 0.0292, 0.7587, 0.1829], ["O", "2i", 0.1997, 0.9666, 0.5916], ["O", "2i", 0.2275, 0.0257, 0.9547], ["O", "2i", 0.307, 0.3275, 0.6642], ["O", "2i", 0.3128, 0.4002, 0.0327], ["O", "2i", 0.4397, 0.8443, 0.2058], ["O", "2i", 0.49, 0.323, 0.3357]], "relaxed_in": "r²SCAN", "before_relaxation": {"source": "a guess, made by putting other elements into another crystal's structure, and relaxing or resizing it with learned potentials", "space_group": "P-1", "cell": {"a": 6.262, "b": 7.489, "c": 7.521, "alpha": 108.93, "beta": 91.15, "gamma": 92.45}, "sites": [["La", "2i", 0.2016, 0.1033, 0.3246], ["La", "2i", 0.2644, 0.6063, 0.3968], ["La", "2i", 0.2811, 0.6713, 0.8963], ["Os", "2i", 0.2548, 0.1868, 0.8128], ["O", "2i", 0.0069, 0.6457, 0.6717], ["O", "2i", 0.0412, 0.7675, 0.1773], ["O", "2i", 0.1967, 0.9736, 0.5928], ["O", "2i", 0.2329, 0.032, 0.9589], ["O", "2i", 0.2798, 0.3382, 0.6604], ["O", "2i", 0.3095, 0.4025, 0.0271], ["O", "2i", 0.4472, 0.8407, 0.2154], ["O", "2i", 0.4914, 0.3227, 0.3428]]}}, "values": {"formation_energy_eV_per_atom": -2.82, "energy_above_hull_meV_per_atom": 0, "cohesive_energy_eV_per_atom": 6.37, "band_gap_eV": 0.29, "gap_is_direct": false, "least_direct_gap_eV": 0.32, "density_g_per_cm3": 7.28, "volume_Å3_per_atom": 13.97, "magnetic_order": "antiferromagnetic", "kind_of_order_is_decided_in_this_method": true, "net_moment_μB_per_formula_unit": 0.0, "formation_energy_with_spin_orbit_eV_per_atom": -2.823, "band_gap_with_spin_orbit_eV": 0.25, "dimensions_of_bonding": 3, "is_polar": false, "nearest_neighbours_Å": {"Os–O": 1.79, "La–O": 2.34}, "neighbours": {"La1 and La3": "8 O at 2.34 to 2.78 Å [1 more O at 3.35 to 3.42 Å]", "La2": "9 O at 2.40 to 2.83 Å [1 more O at 3.43 Å]", "Os": "6 O at 1.79 to 1.93 Å [OsO₆ octahedron, angles 82 to 98°]", "O1": "4 La (2 at 2.35, 1 at 2.44 and 1 at 2.61 Å)", "O2, O3, O5 and O6": "1 Os at 1.89 to 1.93 Å and 3 La at 2.50 to 2.78 Å", "O4": "1 Os at 1.79 Å and 2 La at 2.71 and 2.78 Å", "O7": "1 Os at 1.90 Å and 3 La (1 at 2.46, 1 at 2.50 and 1 at 2.83 Å)", "O8": "4 La at 2.34 to 2.52 Å"}, "shortest_distances_of_other_pairs_Å": {"La–Os": 3.43, "La–La": 3.67}, "lowest_mixture_of_other_formulas": [{"formula": "La3Os2O10", "space_group": "C2/m", "share_of_atoms": 0.625, "formation_energy_eV_per_atom": -2.541, "structure_is_from": "the Materials Project"}, {"formula": "La2O2(O2)", "space_group": "C2/m", "share_of_atoms": 0.375, "formation_energy_eV_per_atom": -3.141, "structure_is_by_analogy": true}], "energy_above_that_mixture_meV_per_atom": -54}, "notes_on_the_results": {"notes": ["DFT reaches this structure both by itself and after a learned potential has taken the relaxation's first steps. No distortion of lower symmetry was looked for, except any that an order of spins or orbitals brings, so the crystal may be unstable against one.", "Through its 8 O, La1 shares faces with 2 La, edges with 4 La and 2 Os, and corners with 3 La and 2 Os. Through its 9 O, La2 shares faces with 3 La, edges with 6 La and 1 Os, and corners with 1 La and 3 Os. Through its 8 O, La3 shares faces with 3 La, edges with 2 La and 2 Os, and corners with 4 La and 2 Os. Through its 6 O, Os shares edges with 5 La, and corners with 7 La.", "Learned potentials relaxed some other structures of this formula and put them higher, and DFT didn't calculate them, so one may still be lower.", "The band gap is indirect, from the zone-boundary point k = (0, 0, 0.5) to the zone-boundary point k = (0.5, 0, 0). The least direct gap lies at the zone-boundary point k = (0.5, 0, 0). Here k is in the reciprocal axes of the conventional cell.", "Spin–orbit coupling changes the gap by at most a third, and on average narrows the direct gaps by under a third of the least one, so the bands are taken not to be inverted by it.", "Without a U, the gap in r²SCAN of a compound with moments on an open d shell can be several times too narrow."]}, "run_times": {"relaxation_and_ground_state": ["The learned potential PET-MAD, first guess at the structure, which DFT may not use (24 atoms): 12 s on 4 vCPUs (AMD EPYC).", "r²SCAN single point, 24 runs: from 9 s (24 atoms, 96 k-points, light settings) to 1.7 min (24 atoms, 280 k-points, spin-polarised) on 16 vCPUs, summing to 13 min.", "r²SCAN relaxation, 3 runs (24 atoms, spin-polarised): from 27 s (48 k-points, 7 steps) to 3.0 min (120 k-points, 9 steps) on 16 vCPUs, summing to 5.3 min.", "r²SCAN single point with band energies, 3 runs (24 atoms, spin-polarised): from 24 s (36 k-points, bands at 13 k-points) to 1.7 min (120 k-points, bands at 225 k-points) on 16 vCPUs, summing to 3.3 min.", "r²SCAN+SOC single point with band energies, 2 runs (24 atoms, 36 k-points): 78 s (bands at 13 k-points) and 2.7 min (with a search for the band edges over many further k-points) on 16 vCPUs (Intel Xeon).", "Together these used 6.9 vCPU-hours."]}}